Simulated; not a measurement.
{"material": "amorphous Si₀.₉Hf₀.₁O₂ on InGaP₂", "family": "amorphous insulators on silicon, germanium and other cubic channels", "design": {"channel": "InGaP2", "host": "Si", "guest": "Hf", "share": 0.1, "nitrogen": 0}, "what": "band alignment of amorphous Si₀.₉Hf₀.₁O₂ and InGaP₂(001), as the mean of 10 stacks", "method": "A stack is periodic, with two abrupt interfaces on InGaP₂(001), and has no native oxide, interlayer, hydrogen or fixed charge. Both of the channel's faces end in Ga and In. The insulator has just enough extra anions to take the electrons of the faces' cut bonds. The channel is an unstrained, ordered cell of eight atoms, and not a random alloy. The insulator was melted and quenched between the faces by the learned potential PET-MAD, with every mass set to 25 u, under restraints that keep the channel whole, its back bonds free of anions, the anions apart and the film unpolarised. Then r²SCAN relaxed it for up to about eight steps at one k-point, with the channel's inner planes held, and lined up the two sides by the potentials at their atoms. The insulator's edges are medians over 6 cells of the glass alone, which PET-MAD quenched and r²SCAN relaxed. They are from PBE0 with 1/ε∞ of exact exchange, in one snapshot of PET-MAD's zero-point and 300 K vibrations. The channel's edges are HSE06's at r²SCAN's lattice, with the valence edge raised as spin–orbit coupling raises r²SCAN's. The code is our DFT code, but for the channel's lattice and spin–orbit shift and the glass's ε∞, which are VASP's. The optical permittivity is from r²SCAN in VASP.", "check_against_measurements": {"summary": "This method failed its check, against internal photoemission from one group on 12 channels and photoemission from seven groups on silicon. Between channels, a change in the insulator's conduction edge over the channel's valence edge was 0.68 eV off (root mean square), where 0.5 was allowed and predicting no change gives 0.70. A change of insulator was 0.69 eV off for electrons, against 0.64, and 0.87 for holes, against 0.92. Without silica, both were about twice as far off as predicting no change. Against internal photoemission, the conduction edges of insulators other than silica lay 0.5 eV too low on silicon, on average, and 0.5 eV too high on germanium. Barriers for holes were 0.7 eV too high on average, and Al₂O₃'s and HfO₂'s on silicon 0.9 to 2.3 eV too high. Nine of the alloy channels weren't compared, SiGe among them. The channel's gap, which the barrier for electrons subtracts, is unchecked, as are the density, the permittivity and the bonds.", "properties": {}}, "caveats": ["The potential feels no long-range field, and it sets where the ions near the interface end up, and so the interface's dipole. Melting eight pairs again in r²SCAN moved their mean barriers by up to 0.7 eV, and the standard errors leave that out.", "A stack has a gap if r²SCAN gives it over 0.3 eV at its one k-point. The others are averaged in, and the mean is unsound if they are the majority.", "By our own rule, a cell is partly crystallised if its cations' strongest Bragg peak is over half a perfect crystal's. Glassy ones have 0.15 to 0.4 of it, and some lie between.", "The hybrid's gaps of these glasses can miss those of real films by about 2 eV either way. Silica's is 9.9 eV against a measured 8.9 (Afanas'ev and Stesmans, 2000)."], "percent_of_stacks_with_a_gap": 100.0, "channel_gap_ev": 1.741, "values": {"electron_barrier_ev": 3.768, "hole_barrier_ev": 3.623, "insulator_gap_ev": 9.132, "density_g_cm3": 2.778, "optical_permittivity": 2.253}, "standard_errors_of_sampling": {"electron_barrier_ev": 0.204, "hole_barrier_ev": 0.259, "insulator_gap_ev": 0.124, "density_g_cm3": 0.078, "optical_permittivity": 0.043}, "standard_deviation_between_stacks_ev": 0.606, "with_the_glass_edges_from": {"r2scan": {"electron_barrier_ev": 2.844, "hole_barrier_ev": 1.343}, "hse06": {"electron_barrier_ev": 3.144, "hole_barrier_ev": 2.187}, "dielectric_dependent_pbe0_at_rest": {"electron_barrier_ev": 4.151, "hole_barrier_ev": 3.853}}, "partly_crystallised_but_counted_with_the_rest": {"stacks": "0 of 10", "cells_of_the_glass": "0 of 6"}, "definitions": "The barrier for holes is the channel's valence edge less the insulator's, and that for electrons is the insulator's conduction edge less the channel's. By our own rule, the glass's valence edge passes over one filled level for every 20 anions, which in oxides usually puts it 0.2 to 0.7 eV under the highest, and with nitrogen can put it further. Its conduction edge passes over up to as many empty levels that are spread over fewer than ten atoms.", "run_times": ["r²SCAN and HSE06 on the channel's crystal in our DFT code (8 atoms): 85 s on 16 vCPUs (Intel Xeon).", "melt, quench and vibrations of the glass with PET-MAD, 6 runs (114 atoms): 2,569 to 2,647 s each on 4 vCPUs (AMD EPYC).", "r²SCAN relaxation of the glass in our DFT code, 6 runs (114 atoms): 123 to 323 s each on 16 vCPUs (AMD EPYC, Intel Xeon).", "levels of the glass in our DFT code, once with HSE06 and twice with dielectric-dependent PBE0, 6 runs (114 atoms): 223 to 369 s each on 16 vCPUs (AMD EPYC, Intel Xeon).", "melt and quench of the insulator on the channel with PET-MAD, 10 runs (244 atoms): 662 to 1,452 s each on 16 vCPUs (AMD EPYC, Intel Xeon).", "r²SCAN relaxation of the stack in our DFT code, 10 runs (244 atoms): 157 to 298 s each on 16 vCPUs (AMD EPYC)."]}